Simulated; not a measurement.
{"formula": "Y2Zn3Ge", "space_group": "Fmmm", "property": "electric field gradients and quadrupole couplings", "method": {"name": "r²SCAN", "program": "dft", "known_error": "In our tests on 74 crystals, 83 quadrupole couplings of various elements lay typically 10% from the measured ones, and within 25% four times in five, though small ones can be far off."}, "notes": ["The gradients are for atoms at rest. Vzz is the tensor's principal value of largest size. A coupling is the size of eQVzz/h, for the isotope's tabulated quadrupole moment Q (Stone, IAEA, INDC(NDS)-0833, 2021). A site's number counts its element's sites in the structure's order."], "caution": "Some of these results are doubtful; see the notes after them.", "values": {"sites": {"Y1": {"Vzz_1e21_V_per_m2": -2.18, "asymmetry": 0.35}, "Y2": {"Vzz_1e21_V_per_m2": 2.23, "asymmetry": 0.68}, "Zn1": {"Vzz_1e21_V_per_m2": 8.11, "asymmetry": 0.47, "Vzz_axis": "along a", "isotope": "67Zn", "quadrupole_coupling_size_MHz": 23.9, "highest_NQR_line_MHz": 6.9}, "Zn2": {"Vzz_1e21_V_per_m2": 5.83, "asymmetry": 0.68, "Vzz_axis": "along a", "isotope": "67Zn", "quadrupole_coupling_size_MHz": 17.2, "highest_NQR_line_MHz": 4.8}, "Ge": {"Vzz_1e21_V_per_m2": 0.82, "asymmetry": 0.18, "isotope": "73Ge", "quadrupole_coupling_size_MHz": 3.87, "highest_NQR_line_MHz": 0.644}}}, "structure": {"cell": {"a": 7.387, "b": 8.637, "c": 14.954}, "sites": [["Y", "8f", 0.25, 0.25, 0.25], ["Y", "8g", 0.249, 0, 0], ["Zn", "8i", 0, 0, 0.1651], ["Zn", "16m", 0, 0.2492, 0.0823], ["Ge", "8i", 0, 0, 0.3333]], "relaxed_in": "r²SCAN", "starting_structure": "a calculated one from the Alexandria database"}, "ground_state": {"method": "r²SCAN", "program": "dft", "energy_above_hull_meV_per_atom": 20, "magnetic_order": "none"}, "notes_on_the_results": {"notes": ["At Y1, Y2 and Ge, a coarser mesh of k-points may change the gradient by up to a quarter, or by 0.04 × 10²¹ V/m² where it is small."]}, "run_times": {"this_property": ["r²SCAN single point with electric field gradients, 2 runs (12 atoms): 8 s (384 k-points) and 19 s (864 k-points) on 16 vCPUs (AMD EPYC)."]}}